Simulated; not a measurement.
{"formula": "LaYMgGa", "space_group": "F-43m", "property": "orbital make-up of the electronic states", "method": {"name": "r²SCAN, with Löwdin's projections of the states", "program": "our DFT code", "known_error": "In our tests on 61 crystals, our DFT code and VASP agreed within 0.05 eV on a centre and 1 point on a share nine times in ten, but another choice of orbitals often changes a share by 10 to 60% of itself, and typically moves a centre by 0.1 eV, or by 0.3 for an early metal's d and 0.7 for a metal's p."}, "notes": ["Our DFT code projects the states on free atoms' orbitals, made orthogonal by Löwdin's method, and our own script averages over energy, so counts and shares are approximate.", "A shell's centre is the mean energy of the middle 80% of its filled states, over all its element's atoms, and its marks are the means around their 10% and 90% points. Its count includes its share of the bonds, so a formally empty shell has one too.", "Energies are from the Fermi level, and states are counted down to −12 eV, or −17 for La 5d, Y 4d, Ga 4s and Ga 4p. A shell may have gaps between its marks, so its centre is a mean and needn't be a level. Weight in a distant band can pull a mark far out, and the centre too.", "Densities of states are of both spins, and are converged to about 5%, except beside narrow peaks and in dips. Those at the Fermi level are averaged over about 0.1 eV, so beside a steep edge they take in its tail.", "The rest of the states lies in shells that aren't named, such as most elements' outer s, or in no orbital, as between the atoms. Most metals' empty p shells aren't projected on, so their neighbours' counts and shares take in part of that weight.", "The d shells of La and Y are wide enough to take in part of the neighbours' states, so their weight in the filled states and at the Fermi level can be too high.", "The f shell of La is empty in the free atom, so its count is mixed in from other states, and its weight in the filled states and at the Fermi level depends much on the projection."], "structure": {"cell": {"a": 7.52}, "sites": [["La", "4a", 0, 0, 0], ["Y", "4b", 0.5, 0.5, 0.5], ["Mg", "4c", 0.25, 0.25, 0.25], ["Ga", "4d", 0.75, 0.75, 0.75]], "relaxed_in": "r²SCAN", "starting_structure": "a calculated one from the Alexandria database"}, "values": {"filled_shells": {"La 5d": {"electrons_per_atom": 2.7, "centre_eV": -1.59, "lower_mark_eV": -4.3, "upper_mark_eV": -0.2}, "La 4f": {"electrons_per_atom": 0.1, "centre_eV": -0.87, "lower_mark_eV": -2.3, "upper_mark_eV": -0.1}, "Y 4d": {"electrons_per_atom": 2.0, "centre_eV": -1.37, "lower_mark_eV": -4.2, "upper_mark_eV": -0.2}, "Ga 4s": {"electrons_per_atom": 1.2, "centre_eV": -6.0, "lower_mark_eV": -6.5, "upper_mark_eV": -4.4}, "Ga 4p": {"electrons_per_atom": 2.5, "centre_eV": -1.58, "lower_mark_eV": -3.4, "upper_mark_eV": -0.6}}, "states_at_the_fermi_level_per_eV_per_atom": 0.66, "mean_states_per_eV_per_atom_in_ranges_from_the_fermi_level": {"−1.5 to 0 eV": 0.76, "−0.3 to 0 eV": 0.71, "0 to 0.3 eV": 0.58, "0 to 1.5 eV": 0.94}, "shares_at_the_fermi_level_percent": {"Y 4d": 41, "La 5d": 38, "La 4f": 4, "Ga 4p": 3, "Ga 4s": 1, "the rest": 12}, "states_at_the_fermi_level_per_eV_per_atom_of_its_element": {"La 5d": 1.01, "La 4f": 0.11, "Y 4d": 1.08, "Ga 4s": 0.031, "Ga 4p": 0.086}}, "ground_state": {"method": "r²SCAN", "program": "our DFT code", "energy_above_hull_meV_per_atom": 78, "magnetic_order": "none"}, "notes_on_the_results": {"notes": ["Within 1.5 eV of the Fermi level the density of states, per eV and atom and averaged over about 0.1 eV, is highest (1.96) at +1.45 eV. Within 1.5 eV of the Fermi level it is lowest (0.35) at +0.60 eV."]}, "run_times": {"this_property": ["Our DFT code, r²SCAN single point with density of states (4 atoms, 8×8×8 k-mesh, 15×15×15 k-mesh for the density of states): 13 s on 4 vCPUs (AMD EPYC)."]}}